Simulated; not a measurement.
{"formula": "Sc2Pt5Zn", "space_group": "Pbam", "property": "relaxed structure and formation energy", "method": {"name": "r²SCAN", "program": "our DFT code", "known_error": "On alloys and other crystals with few anions or none in our tests, it missed measured formation enthalpies by 0.05 eV per atom and volumes by 1.5% on average. Its competing phases and elements may have used any of our builds. Put on one zero, their energies agreed within 0.13 meV per atom in nine of ten, but about one magnetic run in fifty ended in another state."}, "notes": ["A learned potential took the relaxation's first steps, and DFT finished it. No distortion of lower symmetry was looked for, except any that an order of spins or orbitals brings, so the crystal may be unstable against one.", "The values with spin–orbit coupling rest on a further run, with no atom moved. All the others leave it out. In our tests on six compounds, our DFT code and VASP differed by 0.01 eV per atom on average in the coupling's effect on the formation energy.", "The hull is built from a list of measured and predicted phases of these elements, in the same method. Most of those were relaxed by a learned potential and then loosely by DFT, which in a few left the potential's cell as it was.", "In our tests the cohesive energies of 22 transition metals missed by 0.4 eV per atom on average, and a compound carries its elements' errors in proportion.", "The states at the Fermi level are averaged over about 0.1 eV.", "A label such as Pt1 counts that element's sites, in the structure's order.", "The formation energy is relative to hcp Sc (ferromagnetic in r²SCAN, unlike the real metal; the moments lower that metal by about 40 meV per Sc atom), fcc Pt and hcp Zn.", "Our list of phases has no other structure of this formula, so none was compared."], "structure": {"cell": {"a": 5.59, "b": 11.09, "c": 4.035}, "sites": [["Sc", "4g", 0.2133, 0.1343, 0], ["Pt", "2b", 0, 0, 0.5], ["Pt", "4g", 0.2177, 0.3855, 0], ["Pt", "4h", 0.0354, 0.7466, 0.5], ["Zn", "2d", 0, 0.5, 0.5]], "relaxed_in": "r²SCAN", "before_relaxation": {"source": "a guess, made by putting other elements into another crystal's structure, and relaxing or resizing it with learned potentials", "space_group": "Pbam", "cell": {"a": 5.589, "b": 11.152, "c": 4.04}, "sites": [["Sc", "4g", 0.2134, 0.1349, 0], ["Pt", "2b", 0, 0, 0.5], ["Pt", "4g", 0.2163, 0.3876, 0], ["Pt", "4h", 0.0345, 0.7454, 0.5], ["Zn", "2d", 0, 0.5, 0.5]]}}, "values": {"formation_energy_eV_per_atom": -1.132, "energy_above_hull_meV_per_atom": 0, "cohesive_energy_eV_per_atom": 5.87, "band_gap_eV": 0.0, "states_at_fermi_level_per_eV_per_atom": 0.09, "unenhanced_sommerfeld_coefficient_mJ_per_K2_per_mol_of_atoms": 0.2, "density_g_per_cm3": 15.01, "volume_Å3_per_atom": 15.64, "magnetic_order": "none", "formation_energy_with_spin_orbit_eV_per_atom": -1.099, "band_gap_with_spin_orbit_eV": 0.0, "states_at_fermi_level_with_spin_orbit_per_eV_per_atom": 0.08, "dimensions_of_bonding": 3, "is_polar": false, "nearest_neighbours_Å": {"Pt–Zn": 2.68, "Sc–Pt": 2.76}, "neighbours": {"Sc": "10 Pt at 2.76 to 2.83 Å and 2 Zn at 2.98 Å [cuboctahedron]", "Pt1": "4 Sc at 2.78 Å, 2 Zn at 2.80 Å and 6 Pt (2 at 2.82 and 4 at 2.86 Å) [cuboctahedron]", "Pt2": "2 Zn at 2.68 Å, 4 Sc (1 at 2.78, 2 at 2.79 and 1 at 2.83 Å) and 6 Pt (2 at 2.86, 2 at 2.87 and 2 at 2.89 Å) [cuboctahedron]", "Pt3": "1 Zn at 2.74 Å, 4 Sc (2 at 2.76 and 2 at 2.78 Å) and 7 Pt at 2.80 to 2.89 Å [cuboctahedron]", "Zn": "8 Pt (4 at 2.68, 2 at 2.74 and 2 at 2.80 Å) and 4 Sc at 2.98 Å [cuboctahedron]"}, "shortest_distances_of_other_pairs_Å": {"Sc–Sc": 3.79}, "lowest_mixture_of_other_formulas": [{"formula": "ScPt3", "space_group": "Pm-3m", "share_of_atoms": 0.5, "formation_energy_eV_per_atom": -1.119, "structure_is_from": "the Materials Project"}, {"formula": "ScPt2Zn", "space_group": "I4/mmm", "share_of_atoms": 0.5, "formation_energy_eV_per_atom": -1.048, "structure_is_from": "OQMD"}], "energy_above_that_mixture_meV_per_atom": -49}, "notes_on_the_results": {"notes": ["The relaxed crystal is itself among the listed phases, one built by analogy with a form of Sc₂Pt₅Al.", "No lower state came from starting with parallel spins.", "It has no gap, as the valence and conduction bands overlap, by at least 0.66 eV.", "With spin–orbit coupling it has no gap, as the valence and conduction bands overlap by at least 0.85 eV. Without it there is none, as they overlap by at least 0.66 eV. The two overlaps come from different k-points, so a change in them needn't all be the coupling's."]}, "run_times": {"relaxation_and_ground_state": ["The learned potential PET-MAD, first guess at the structure, which DFT may not use (16 atoms): 9 s on 4 vCPUs (Intel Xeon).", "Our DFT code, r²SCAN single point, 2 runs (16 atoms): 22 s (140 k-points, light settings) and 23 s (32 k-points, spin-polarised) on 4 vCPUs.", "Our DFT code, r²SCAN single point, 3 runs (16 atoms): from 11 s (140 k-points, spin-polarised, light settings) to 14 s (378 k-points) on 16 vCPUs (AMD EPYC), summing to 37 s.", "Our DFT code, r²SCAN relaxation, 2 runs (16 atoms): 14 s (168 k-points, 5 steps) and 18 s (378 k-points, 4 steps) on 16 vCPUs (AMD EPYC).", "Our DFT code, r²SCAN single point with band energies, 4 runs (16 atoms, 180 k-points): from 10 s (bands at 40 k-points) to 36 s (bands at 534 k-points) on 16 vCPUs (AMD EPYC), summing to 83 s.", "Our DFT code, r²SCAN single point with density of states (16 atoms, 108 k-points, 864-point k-mesh for the density of states): 19 s on 16 vCPUs (AMD EPYC).", "Our DFT code, r²SCAN+SOC single point with density of states (16 atoms, 108 k-points, 864-point k-mesh for the density of states): 54 s on 16 vCPUs (AMD EPYC).", "Our DFT code, r²SCAN+SOC single point with band energies (16 atoms, 108 k-points, bands at 16 k-points): 19 s on 16 vCPUs (AMD EPYC).", "Together these used 69 vCPU-minutes."]}}